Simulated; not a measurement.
{"formula": "Y6CoPt2", "space_group": "P2_1/c", "property": "magnetic ground state among collinear orders", "method": {"name": "r²SCAN", "program": "dft", "known_error": "On metals of V to Ni other than oxides and halides in our tests, it told rightly whether a magnet has a net moment or is an antiferromagnet in 82 of 96, made strong magnets' net moments 14% too large on average, and gave moments to 13 of 22 that have no magnetic order. Its competing phases and elements may have used any of our builds. Put on one zero, their energies agreed within 0.13 meV per atom in nine of ten, but about one magnetic run in fifty ended in another state."}, "notes": ["The values leave out spin–orbit coupling.", "r²SCAN puts the magnetic metals Cr, Fe and Co too low in energy beside many of their compounds, so one that has been made can seem unstable, most of all where that element is among its competing phases."], "structure": {"cell": {"a": 6.578, "b": 7.27, "c": 11.666, "beta": 123.08}, "sites": [["Y", "4e", 0.1106, 0.1818, 0.4357], ["Y", "4e", 0.2608, 0.6733, 0.4301], ["Y", "4e", 0.3941, 0.0379, 0.2502], ["Co", "2a", 0, 0, 0], ["Pt", "4e", 0.1939, 0.1147, 0.7417]], "relaxed_in": "r²SCAN", "starting_structure": "a calculated one from the Alexandria database"}, "values": {"magnetic_order": "none", "kind_of_order_is_decided_in_this_method": true, "net_moment_μB_per_formula_unit": 0.0}, "ground_state": {"method": "r²SCAN", "program": "dft", "energy_above_hull_meV_per_atom": 63}, "notes_on_the_results": {"notes": ["No lower state came from starting with parallel or opposed spins."]}}